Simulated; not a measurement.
{"formula": "FrIn(SO4)2", "space_group": "C2/m", "property": "refractive index and optical absorption", "method": {"name": "r²SCAN by independent particles, moved to HSE06's gap, without excitons, local fields, phonons or spin–orbit coupling", "program": "dft", "known_error": "In our tests on 54 crystals with direct gaps over 1.2 eV, it missed the refractive index measured below the gap by 3% on average, while Abbe numbers were about a quarter too high, and absorption near the edge was often only half the measured."}, "notes": ["The remaining notes are on the crystal's structure and ground state.", "Nearly all the compounds of Fr from which the hull is built are copies of like elements' compounds, so a missing competing phase is likelier than usual.", "The gap in r²SCAN is typically 20 to 30% too narrow, by our tests."], "values": {"refractive_index_at_long_wavelengths": 1.59, "electronic_permittivity": 2.53, "refractive_index_at_589_nm": 1.6, "refractive_index_at_589_nm_by_polarisation": {"at 17° from a": 1.59, "along b": 1.6, "at 11° from c": 1.62}, "birefringence_at_long_wavelengths": 0.02, "birefringence_at_589_nm": 0.022, "abbe_number": 71, "onset_of_direct_absorption_at_1_per_μm_eV": 6.63, "onset_above_band_gap_eV": 0.68, "onset_of_direct_absorption_at_10_per_μm_eV": 6.98, "direct_absorption_at_589_nm_per_μm": 0, "efficiency_of_an_ideal_solar_cell_0.5_μm_thick_by_direct_absorption_percent": 0.0}, "structure": {"cell": {"a": 8.398, "b": 5.366, "c": 8.968, "beta": 96.87}, "sites": [["Fr", "2a", 0, 0, 0], ["In", "2c", 0, 0, 0.5], ["S", "4i", 0.3802, 0, 0.6836], ["O", "4i", 0.2537, 0, 0.5536], ["O", "4i", 0.3191, 0, 0.828], ["O", "8j", 0.0168, 0.2751, 0.3283]], "relaxed_in": "r²SCAN", "starting_structure": "a guess, made by putting other elements into another crystal's structure, with its cell estimated from like compounds, by learned potentials and a fit to DFT's volumes"}, "ground_state": {"method": "r²SCAN", "program": "dft", "energy_above_hull_meV_per_atom": 0, "magnetic_order": "none"}, "notes_on_the_results": {"notes": ["Every transition is moved up by 1.21 eV, which makes the least direct gap 6.04 eV, as in HSE06. The band gap in HSE06 is 5.95 eV, and without phonons nothing is absorbed between the two.", "The transition across r²SCAN's least direct gap, at Γ, is forbidden or nearly so: its Kane energy 2|p|²/m is under 0.01 eV. The first transition at that point whose mean Kane energy is 1 eV or more lies 1.85 eV higher.", "Direct absorption that is under 1 per μm, but can still matter in a thick piece, begins at the least direct gap of 6.04 eV.", "Some polarisation reaches 1 per μm at 6.59 eV, and at 6.82 eV all of them do, a spread of 0.23 eV. The first polarisation lies at 12° from c and the last at 20° from a, 89° apart.", "Up to 13 eV, the mean ε₂, smoothed by 0.1 eV, has peaks of 0.70 at 7.2 eV, 0.94 at 8.4 eV and 3.7 at 11.5 eV.", "The onsets share the error of HSE06's gap. In our tests on crystals other than halides to which it gave 4 to 6 eV, HSE06 missed 14 measured band gaps by 0.4 eV on average, nearly always too narrow, and 28 edges of absorption by as much, either way."]}, "run_times": {"this_property": ["HSE06 single point with band energies (12 atoms, 30 k-points, bands at 4 k-points): 19 s on 16 vCPUs (Intel Xeon).", "r²SCAN single point with independent-particle optics, 2 runs (12 atoms, 96 k-points): 36 s (1 k-point for the optics, 26 empty bands) and 6.3 min (42 empty bands, k·p interpolation between the k-points) on 4 vCPUs (Intel Xeon).", "Together these used 33 vCPU-minutes."]}}